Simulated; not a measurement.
{"stack_from_the_bottom_up": "Ir(111) | 4 atomic planes of TiN(001) | Ir(111)", "subject": "The electrical resistance and the adhesion of a thin crystalline layer between two conductors, as at the floor of a via in a chip's wiring.", "series": ["Conductors on both sides of 4 atomic planes of TiN(001) (what changes is the conductor, and with it the match of the lattices)", "Films of TiN(001) between two crystals of Ir(111) (what changes is the film's thickness)", "Liners between two crystals of Ir(111) (what changes is the liner, which is one sheet, a film of about 1 nm, or a few such films)"], "method": {"structure": "Plane-wave PAW r²SCAN in our DFT code, at 0 K, with a smooth cutoff centred on 570 eV and no spin–orbit coupling. The slab has 238 atoms and 101 Å², with vacuum beyond it and a dipole correction. Its crystals share one plane lattice, at which each bulk was relaxed along the normal. Each lead's outer planes keep that bulk's spacing, and the upper ones move as one block. The rest was relaxed with 8 k-points in the plane and 0.2 eV of Gaussian smearing, without spin.", "search": "The learned potentials PET-MAD-XS and PET-MAD proposed forms, in 1,620 relaxations and short anneals. Those varied each crystal's translation and twin, and the number of each lead's atoms at its face (by whole formula units), which come from or go to its bulk. The first, independent searches ended 0.08 and 0.17 J/m² over PET-MAD's lowest, and others went on from their forms, so a lower one may well exist. r²SCAN relaxed 7 forms, and the lowest that kept both leads' crystals whole is given. The faces, their terminations and orientation, and the repeat were chosen, and not searched. The interfaces were kept sharp, so mixing and reaction weren't tried.", "resistance": "Landauer transmission at zero bias between two semi-infinite perfect crystals, from plane-wave PAW DFT in our DFT code, in r²SCAN, PBEsol and LAK (the meta-GGA of Lebeda, Aschebrock and Kümmel), all on one structure. The junction's potential comes from a slab of 398 atoms, with about 15 Å or more of each crystal, k-points that span 38 Å or more, a Gaussian smearing of 0.1 eV and no search for lower electronic states. Each crystal's potential comes from a bulk run of its own. The plane waves fade out smoothly around 570 eV in r²SCAN, 480 eV in PBEsol and 570 eV in LAK. The conductance per area, G, is averaged over the electrons' energies at 300 K, with the atoms at rest, and is summed over 52 inequivalent k-points in r²SCAN, on a fixed mesh of 10×10. With G₁ and G₂ the perfect crystals' ballistic conductances, the specific resistance is 1/G − (1/G₁ + 1/G₂)/2, a formula that takes the arriving electrons' directions to be randomised. 1 fΩ m² is 10⁻¹⁵ Ω m².", "adhesion": "The work of adhesion parts two materials. A bare lead is left with a perfect, pure face, for which any atoms come from or go to its bulk, and a film stays on its other side. The stack has the same layers from both ends, so only its upper side was parted. Each half keeps the stack's plane lattice, and was shaken and relaxed by r²SCAN, with no search for reconstructions. The energies are single points with 18 k-points and 0.15 eV of smearing, extrapolated to none, each with a search for lower electronic states, which tries other magnetic orders in r²SCAN only. PBEsol and RPBE use r²SCAN's structures, scaled evenly to their own mean volume of the two leads."}, "checks_and_errors": {"resistance": "This method missed its lab check. On sharp joins of 27 pairs of elemental metals, the main method differed from the resistances measured in cold, mostly sputtered multilayers by a factor of 1.8 on average, with 16 too high, and several off by over threefold. A magnet counted by a quarter of the sum of its two spins' resistances. Without the 4 pairs that mix most in those samples the mean factor was 1.6. Where two pairs' measurements differ by over 75%, it ordered them rightly 83% of the time. Through a layer of h-BN it was many orders of magnitude under the one measurement, whose transferred sheet may not have been in clean contact. We found no usable measurement for a conducting liner, a residue or a compound's join. As a second code, SIESTA with TBtrans repeated 88 of our smaller junctions in PBEsol, on the same structures and by the same formula. Of those, 53 had a liner or residue, and 81 were drawn at random. It gave no result on 2 more. It hadn't finished 2 more. Our DFT code's whole resistance differed from SIESTA's by a median 1.9%, and by at most 17%.", "adhesion": "Works of adhesion missed our lab check, on 12 similar pairs, nearly all with Cu. Clean cells at 0 K differed from the measurements, most of which were made hot, by 99% of their size on average (10 too high).", "our_tests_of_these_stacks": "In 12 stacks, longer leads with refined k-points moved the resistance by under 4%, but by 9% through graphene. In eight, denser k-points moved the work by under 1%. Relaxing 4 Å more of each lead moved the work by up to 3%, and the resistance by up to 4% in six joins and by 5, 9 and 21% through three crystalline films. In 11 such stacks drawn at random, a search of twice the effort from another seed found a form over 0.01 J/m² lower once, by 0.08 J/m². The match matters more: Mo(001) | TiN(001) | Mo(001) had about three times the resistance and twice the adhesion with Mo[100] along TiN[110], atom for atom, as with their cube axes aligned, at 8:9 cells.", "limits": "The film has no vacancies or grain boundaries, and its atoms are at rest, so it lacks a real film's own resistivity, and its resistance needn't rise with its thickness. A real liner is often amorphous, off its formula or oxidised. A small repeat has no widely spaced misfit dislocations, and fixes the crystals' orientation and strain."}, "layers_in_r²SCAN": {"lower Ir": {"crystal": "fcc", "surface_cells": 16, "principal_strains_in_the_plane_percent": [-0.1, -1.2], "strain_along_the_normal_percent": 0.3}, "TiN": {"crystal": "rock salt", "surface_cells": 11, "principal_strains_in_the_plane_percent": [2.4, 0.2], "height_from_its_lowest_atom_to_its_highest_A": 6.57, "mean_and_largest_distance_of_an_atom_from_its_crystal's_site_A": [0.06, 0.22], "least_angle_between_its_closest_rows_of_metal_atoms_and_those_of_the_crystal_below_deg": 4}, "upper Ir": {"crystal": "fcc", "surface_cells": 16, "principal_strains_in_the_plane_percent": [-0.1, -1.2], "strain_along_the_normal_percent": 0.3, "least_angle_between_its_closest_rows_of_metal_atoms_and_those_of_the_crystal_below_deg": 4, "orientation": "the lower lead's"}, "atoms_added_to_the_lower_and_the_upper_lead's_perfect_face": [-5, -5]}, "resistance": {"by_method": {"r²SCAN": {"specific_resistance_fOhm_m2": 2.62, "conductance_per_fOhm_m2": 0.3175, "perfect_crystal's_ballistic_conductance_per_fOhm_m2": 1.9, "percent_of_channels_reflected": 83.3, "change_in_the_resistance_on_every_other_k_point_percent": 0.1}, "PBEsol": {"specific_resistance_fOhm_m2": 2.51, "conductance_per_fOhm_m2": 0.3307, "perfect_crystal's_ballistic_conductance_per_fOhm_m2": 1.93, "percent_of_channels_reflected": 82.8, "change_in_the_resistance_on_every_other_k_point_percent": -0.2}, "LAK": {"specific_resistance_fOhm_m2": 2.7, "conductance_per_fOhm_m2": 0.3094, "perfect_crystal's_ballistic_conductance_per_fOhm_m2": 1.87, "percent_of_channels_reflected": 83.5, "change_in_the_resistance_on_every_other_k_point_percent": 0.1}, "PBEsol+SOC": {"no_result": "It ran out of memory."}}, "range_across_methods_as_percent_of_their_mean": 7.4, "what_it_adds_to_a_via_of_10_by_10_nm_in_r²SCAN_ohm": 26.2}, "adhesion": {"TiN | upper Ir": {"work_of_adhesion_J_m2": {"r²SCAN": 2.07, "PBEsol": 2.11, "RPBE": 1.35}, "work_functions_of_the_parted_faces_in_r²SCAN_eV": {"lower half": 2.79, "upper half": 5.58}}}, "with_copper_for_comparison": {"Cu(111) | 4 atomic planes of TiN(001) | Cu(111)": {"specific_resistance_fOhm_m2": {"r²SCAN": 2.28, "PBEsol": 2.24, "LAK": 2.31}, "work_of_adhesion_J_m2": {"r²SCAN": 1.35, "PBEsol": 1.46, "RPBE": 0.74}}}, "bonds_and_charges_in_r²SCAN": {"lower Ir | TiN": {"spacing_of_the_two_first_layers_A": 1.93, "their_ranges_of_heights_A": [0.13, 0.35], "pairs_of_the_two_materials": {"Ir-N": {"shortest_A": 2.0, "within_2.54_A": {"per_nm2": 10.9, "mean_A": 2.02}}, "Ir-Ti": {"shortest_A": 2.66, "within_3.43_A": {"per_nm2": 43.5, "mean_A": 2.83}}}, "atoms_at_the_interface": {"lower Ir": {"Ir": {"atoms": 11, "mean_bader_charge_e": -0.18}}, "TiN": {"Ti": {"atoms": 11, "mean_bader_charge_e": 1.8}, "N": {"atoms": 11, "mean_bader_charge_e": -1.63}}}}, "TiN | upper Ir": {"spacing_of_the_two_first_layers_A": 1.93, "their_ranges_of_heights_A": [0.35, 0.13], "pairs_of_the_two_materials": {"N-Ir": {"shortest_A": 2.0, "within_2.54_A": {"per_nm2": 10.9, "mean_A": 2.02}}, "Ti-Ir": {"shortest_A": 2.66, "within_3.43_A": {"per_nm2": 43.5, "mean_A": 2.83}}}, "atoms_at_the_interface": {"TiN": {"Ti": {"atoms": 11, "mean_bader_charge_e": 1.8}, "N": {"atoms": 11, "mean_bader_charge_e": -1.63}}, "upper Ir": {"Ir": {"atoms": 11, "mean_bader_charge_e": -0.18}}}}, "the leads' deeper relaxed planes": {"lower Ir": {"Ir": {"atoms": 32, "mean_bader_charge_e": -0.02}}, "upper Ir": {"Ir": {"atoms": 32, "mean_bader_charge_e": -0.02}}}, "net_bader_charge_e_per_nm2": {"lower Ir": -2.5, "TiN": 5.0, "upper Ir": -2.5}}, "structure": {"about": "The relaxed slab. Its first 32 atoms and its next 32 are perfect crystal, which the lower and the upper lead continue.", "cell_A": [[9.6897, 0.0, 0.0], [2.9572, 10.4357, 0.0], [0.0, 0.0, 43.0]], "atoms_A": [["Ir", 10.95, 5.996, 8.727], ["Ir", 3.868, 6.649, 8.727], ["Ir", 6.475, 7.301, 8.727], ["Ir", 9.082, 7.953, 8.727], ["Ir", 11.69, 8.605, 8.727], ["Ir", 4.607, 9.258, 8.727], ["Ir", 7.215, 9.91, 8.727], ["Ir", 6.865, 0.126, 8.727], ["Ir", 9.472, 0.779, 8.727], ["Ir", 2.389, 1.431, 8.727], ["Ir", 4.997, 2.083, 8.727], ["Ir", 7.604, 2.735, 8.727], ["Ir", 10.211, 3.388, 8.727], ["Ir", 3.129, 4.04, 8.727], ["Ir", 5.736, 4.692, 8.727], ["Ir", 8.343, 5.344, 8.727], ["Ir", 2.374, 7.087, 6.5], ["Ir", 4.982, 7.739, 6.5], ["Ir", 7.589, 8.392, 6.5], ["Ir", 10.196, 9.044, 6.5], ["Ir", 3.114, 9.696, 6.5], ["Ir", 5.721, 10.348, 6.5], ["Ir", 5.371, 0.565, 6.5], ["Ir", 7.978, 1.217, 6.5], ["Ir", 0.896, 1.869, 6.5], ["Ir", 3.503, 2.521, 6.5], ["Ir", 6.11, 3.174, 6.5], ["Ir", 8.717, 3.826, 6.5], ["Ir", 1.635, 4.478, 6.5], ["Ir", 4.242, 5.13, 6.5], ["Ir", 6.849, 5.783, 6.5], ["Ir", 9.457, 6.435, 6.5], ["Ir", 1.676, 5.121, 32.258], ["Ir", 4.284, 5.773, 32.258], ["Ir", 6.891, 6.425, 32.258], ["Ir", 9.498, 7.078, 32.258], ["Ir", 2.416, 7.73, 32.258], ["Ir", 5.023, 8.382, 32.258], ["Ir", 7.63, 9.034, 32.258], ["Ir", 10.238, 9.686, 32.258], ["Ir", 3.155, 10.339, 32.258], ["Ir", 2.805, 0.555, 32.258], ["Ir", 5.412, 1.208, 32.258], ["Ir", 8.02, 1.86, 32.258], ["Ir", 0.937, 2.512, 32.258], ["Ir", 3.544, 3.164, 32.258], ["Ir", 6.152, 3.816, 32.258], ["Ir", 8.759, 4.469, 32.258], ["Ir", 10.253, 4.03, 34.486], ["Ir", 3.17, 4.682, 34.486], ["Ir", 5.777, 5.335, 34.486], ["Ir", 8.385, 5.987, 34.486], ["Ir", 10.992, 6.639, 34.486], ["Ir", 3.91, 7.291, 34.486], ["Ir", 6.517, 7.944, 34.486], ["Ir", 9.124, 8.596, 34.486], ["Ir", 11.731, 9.248, 34.486], ["Ir", 4.649, 9.9, 34.486], ["Ir", 4.299, 0.117, 34.486], ["Ir", 6.906, 0.769, 34.486], ["Ir", 9.513, 1.421, 34.486], ["Ir", 2.431, 2.074, 34.486], ["Ir", 5.038, 2.726, 34.486], ["Ir", 7.645, 3.378, 34.486], ["Ti", 7.585, 7.233, 17.277], ["Ti", 10.484, 8.157, 17.28], ["Ti", 3.689, 9.096, 17.242], ["Ti", 6.614, 10.112, 17.228], ["Ti", 6.564, 0.61, 17.26], ["Ti", 9.456, 1.548, 17.268], ["Ti", 2.679, 2.48, 17.251], ["Ti", 5.617, 3.5, 17.268], ["Ti", 8.507, 4.443, 17.284], ["Ti", 1.722, 5.367, 17.274], ["Ti", 4.653, 6.3, 17.206], ["N", 9.498, 6.299, 17.554], ["N", 2.729, 7.234, 17.522], ["N", 5.638, 8.185, 17.404], ["N", 8.56, 9.147, 17.412], ["N", 11.446, 10.076, 17.397], ["N", 1.714, 0.593, 17.37], ["N", 4.626, 1.562, 17.371], ["N", 7.54, 2.516, 17.396], ["N", 10.429, 3.45, 17.4], ["N", 3.661, 4.418, 17.39], ["N", 6.58, 5.367, 17.514], ["Ti", 9.493, 6.306, 19.507], ["Ti", 2.732, 7.232, 19.48], ["Ti", 5.632, 8.195, 19.439], ["Ti", 8.528, 9.15, 19.434], ["Ti", 11.458, 10.08, 19.413], ["Ti", 1.728, 0.586, 19.394], ["Ti", 4.621, 1.561, 19.399], ["Ti", 7.522, 2.517, 19.418], ["Ti", 10.455, 3.45, 19.424], ["Ti", 3.678, 4.402, 19.432], ["Ti", 6.576, 5.373, 19.485], ["N", 1.742, 5.34, 19.441], ["N", 4.652, 6.298, 19.43], ["N", 7.562, 7.259, 19.45], ["N", 10.475, 8.201, 19.445], ["N", 3.699, 9.142, 19.412], ["N", 6.606, 10.095, 19.39], ["N", 6.558, 0.608, 19.383], ["N", 9.471, 1.551, 19.374], ["N", 2.695, 2.501, 19.375], ["N", 5.604, 3.456, 19.415], ["N", 8.519, 4.398, 19.441], ["Ti", 1.757, 5.337, 21.566], ["Ti", 4.659, 6.292, 21.585], ["Ti", 7.552, 7.268, 21.59], ["Ti", 10.469, 8.209, 21.571], ["Ti", 3.708, 9.139, 21.55], ["Ti", 6.605, 10.094, 21.545], ["Ti", 6.547, 0.621, 21.504], ["Ti", 9.476, 1.548, 21.476], ["Ti", 2.703, 2.481, 21.498], ["Ti", 5.601, 3.451, 21.552], ["Ti", 8.514, 4.403, 21.56], ["N", 3.676, 4.397, 21.569], ["N", 6.584, 5.353, 21.609], ["N", 9.498, 6.302, 21.609], ["N", 2.721, 7.245, 21.601], ["N", 5.631, 8.194, 21.594], ["N", 8.538, 9.147, 21.572], ["N", 11.451, 10.088, 21.539], ["N", 1.718, 0.595, 21.534], ["N", 4.628, 1.555, 21.554], ["N", 7.537, 2.513, 21.543], ["N", 10.451, 3.456, 21.543], ["Ti", 3.663, 4.352, 23.716], ["Ti", 6.601, 5.374, 23.733], ["Ti", 9.514, 6.306, 23.716], ["Ti", 2.716, 7.244, 23.724], ["Ti", 5.623, 8.177, 23.755], ["Ti", 8.548, 9.193, 23.742], ["Ti", 11.443, 10.132, 23.704], ["Ti", 1.695, 0.621, 23.706], ["Ti", 4.627, 1.553, 23.778], ["Ti", 7.558, 2.487, 23.71], ["Ti", 10.463, 3.41, 23.7], ["N", 5.618, 3.436, 23.594], ["N", 8.541, 4.403, 23.584], ["N", 1.74, 5.337, 23.588], ["N", 4.654, 6.292, 23.613], ["N", 7.566, 7.261, 23.614], ["N", 10.481, 8.213, 23.587], ["N", 3.677, 9.142, 23.572], ["N", 6.599, 10.104, 23.58], ["N", 6.551, 0.619, 23.462], ["N", 9.471, 1.555, 23.43], ["N", 2.7, 2.487, 23.469], ["Ir", 4.531, 6.015, 25.599], ["Ir", 7.716, 7.438, 25.601], ["Ir", 10.511, 8.352, 25.589], ["Ir", 3.549, 9.194, 25.586], ["Ir", 6.313, 10.041, 25.589], ["Ir", 6.619, 0.689, 25.498], ["Ir", 5.907, 3.514, 25.606], ["Ir", 9.474, 1.571, 25.472], ["Ir", 2.657, 2.472, 25.506], ["Ir", 8.679, 4.334, 25.595], ["Ir", 1.732, 5.15, 25.589], ["Ir", 3.917, 7.336, 27.791], ["Ir", 6.508, 7.985, 27.823], ["Ir", 9.107, 8.601, 27.782], ["Ir", 11.735, 9.268, 27.795], ["Ir", 4.667, 9.939, 27.81], ["Ir", 4.32, 0.155, 27.892], ["Ir", 6.912, 0.789, 27.926], ["Ir", 9.51, 1.442, 27.923], ["Ir", 2.421, 2.084, 27.918], ["Ir", 5.015, 2.722, 27.885], ["Ir", 7.608, 3.394, 27.796], ["Ir", 10.225, 4.074, 27.774], ["Ir", 3.15, 4.722, 27.749], ["Ir", 5.75, 5.329, 27.789], ["Ir", 8.353, 6.001, 27.779], ["Ir", 10.983, 6.672, 27.767], ["Ir", 2.788, 6.214, 30.016], ["Ir", 5.395, 6.865, 30.026], ["Ir", 7.999, 7.514, 30.045], ["Ir", 10.608, 8.164, 30.044], ["Ir", 3.531, 8.817, 30.054], ["Ir", 6.146, 9.475, 30.064], ["Ir", 8.76, 10.112, 30.061], ["Ir", 8.406, 0.322, 30.071], ["Ir", 1.305, 0.982, 30.08], ["Ir", 3.904, 1.647, 30.084], ["Ir", 6.515, 2.302, 30.072], ["Ir", 9.13, 2.957, 30.045], ["Ir", 2.05, 3.611, 30.032], ["Ir", 4.661, 4.264, 30.043], ["Ir", 7.273, 4.909, 30.031], ["Ir", 9.877, 5.561, 30.021], ["Ir", 2.66, 7.165, 15.486], ["Ir", 9.496, 6.283, 15.512], ["Ir", 6.62, 5.379, 15.478], ["Ir", 3.374, 4.34, 15.378], ["Ir", 10.291, 3.52, 15.389], ["Ir", 7.548, 2.703, 15.396], ["Ir", 11.417, 9.938, 15.396], ["Ir", 4.748, 1.838, 15.386], ["Ir", 1.564, 0.416, 15.383], ["Ir", 8.688, 9.096, 15.398], ["Ir", 5.923, 8.247, 15.395], ["Ir", 4.961, 7.701, 13.093], ["Ir", 2.369, 7.067, 13.059], ["Ir", 9.461, 6.415, 13.063], ["Ir", 6.86, 5.773, 13.068], ["Ir", 4.266, 5.135, 13.1], ["Ir", 1.673, 4.463, 13.189], ["Ir", 8.746, 3.783, 13.212], ["Ir", 6.131, 3.135, 13.237], ["Ir", 3.531, 2.527, 13.196], ["Ir", 0.928, 1.856, 13.206], ["Ir", 7.988, 1.184, 13.218], ["Ir", 5.364, 0.52, 13.194], ["Ir", 5.73, 10.307, 13.161], ["Ir", 3.131, 9.691, 13.203], ["Ir", 10.193, 9.024, 13.19], ["Ir", 7.571, 8.353, 13.175], ["Ir", 6.092, 8.817, 10.921], ["Ir", 3.479, 8.18, 10.925], ["Ir", 10.565, 7.534, 10.915], ["Ir", 7.976, 6.874, 10.906], ["Ir", 5.377, 6.209, 10.901], ["Ir", 2.766, 5.554, 10.914], ["Ir", 9.841, 4.9, 10.94], ["Ir", 7.231, 4.246, 10.953], ["Ir", 4.62, 3.593, 10.942], ["Ir", 2.007, 2.947, 10.955], ["Ir", 9.094, 2.296, 10.964], ["Ir", 6.492, 1.643, 10.97], ["Ir", 3.886, 0.992, 10.959], ["Ir", 1.282, 0.342, 10.941], ["Ir", 11.319, 10.128, 10.941], ["Ir", 8.708, 9.475, 10.931]]}, "run_times": ["r²SCAN relaxation of a bulk crystal, in our DFT code, 2 runs (1 to 2 atoms): 6 to 8 s each on 8 vCPUs (AMD EPYC).", "r²SCAN relaxation of the bulk crystals on their common plane lattice, in our DFT code (2 atoms): 186 s on 8 vCPUs (AMD EPYC).", "search for the stack's forms with the learned potentials PET-MAD-XS and PET-MAD, 6 runs (238 to 248 atoms): 1,289 to 4,010 s each on 16 vCPUs (AMD EPYC, Intel Xeon).", "r²SCAN relaxation of the stack, in our DFT code, 7 runs (237 to 248 atoms): 70 to 120 s each on one H200.", "r²SCAN single point of a strained bulk crystal, in our DFT code (1 atoms): 55 s on 16 vCPUs (AMD EPYC).", "r²SCAN single point, in our DFT code, 3 runs (80 to 238 atoms): 107 to 194 s each on one H200.", "r²SCAN relaxation of one of the parted halves, in our DFT code, 2 runs (80 to 163 atoms): 14 to 30 s each on one H200.", "PBEsol relaxation of a bulk crystal, in our DFT code (1 atoms): 5 s on 8 vCPUs (AMD EPYC).", "PBEsol single point, in our DFT code, 3 runs (80 to 238 atoms): 34 to 102 s each on one H200.", "RPBE relaxation of a bulk crystal, in our DFT code (1 atoms): 5 s on 8 vCPUs (AMD EPYC).", "RPBE single point, in our DFT code, 3 runs (80 to 238 atoms): 34 to 103 s each on one H200.", "PBEsol single point of a strained bulk crystal, in our DFT code (1 atoms): 42 s on 16 vCPUs (AMD EPYC).", "RPBE single point of a strained bulk crystal, in our DFT code (1 atoms): 39 s on 16 vCPUs (AMD EPYC).", "r²SCAN transmission in our DFT code (398 atoms): 284 s on one H200.", "PBEsol transmission in our DFT code (398 atoms): 203 s on one H200.", "LAK transmission in our DFT code (398 atoms): 276 s on one H200.", "transmission in our DFT code, with no result as it ran out of memory: 251 s on one H200.", "PBEsol+SOC transmission in our DFT code, in which at least one calculation stopped for want of memory, 2 runs: 4 s each on 32 vCPUs (AMD EPYC, Intel Xeon)."]}